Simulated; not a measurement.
{"material": "amorphous SiO₂/largely crystalline HfO₂ with an oxide layer of 75% Tl and 25% Lu", "family": "dipole layers between amorphous silica and largely crystalline hafnia", "design": {"dopant": "Tl", "codopant": "Lu", "share": 25}, "added_cations_1e14_per_cm2": {"Lu": 1.81, "Tl": 5.44}, "method": "Learned potentials made this structure. NEP89 quenched the two films, and PET-MAD relaxed them, and then, with every mass set to 25 u, melted the middle of the stack at 5000 K, held it at 3200 K for 4.5 ps, cooled it to 1400 K in 9 ps and then to 100 K, and relaxed it. r²SCAN at 500 eV (PAW, Γ point, dipole correction) then relaxed it for up to 12 steps, towards 0.12 eV/Å. Atoms tagged 0 stayed where the potentials put them, and those tagged 2 moved as one body. The undoped stacks' and crystalline oxides' values were calculated beforehand in the DFT code, with the same PAW files. A threshold shift is the vacuum step of a blank, which is the same stack with a layer of HfO₂, less this stack's.", "check_against_measurements": "This method missed its check: for six elements, differences between mean shifts were 0.32 V off, where 0.25 was allowed and predicting no change gives 0.44. That supports a large change's direction, and not its size. The other quantities are unchecked. No measured shift was compared for Lu. No measured shift was compared for Tl.", "limits": "There is no silicon channel, gate metal or fixed charge, and the layer was put at the interface by hand. The potentials have no explicit long-range electrostatics. PET-MAD's energies favour large dipoles more than r²SCAN's do, so it probably exaggerates differences between layers. The slab's free faces can set its gap. The melt's height is fixed by an assumed volume for each oxide, which the added thickness mostly repeats.", "note": "This is one small glass. Its step scatters from glass to glass by 0.6 to 1.2 V, depending on the layer, so only the mean of many is a prediction. A state's shares are as the DFT code divides it among the atoms, and another division would give other shares.", "zero_of_the_shifts": "The blank only adds HfO₂ to HfO₂, which should shift nothing, yet its vacuum step lies 0.26 ± 0.05 V from that of the stack with no layer, for an unknown cause. So the zero of these shifts is unsure by about that much, and those from the blank were mostly more negative than the measured ones.", "threshold_shift_of_all_cells_V": {"mean": -0.872, "standard_error": 0.071, "cells": 125, "mean_from_the_stack_with_no_layer": -0.607}, "r2SCAN": {"vacuum_step_hafnia_less_silica_eV": 0.182, "slab_gap_eV": 3.888, "highest_filled_state_shares": {"Si": 0.0, "O": 0.61, "Hf": 0.05, "Lu": 0.0, "Tl": 0.34}, "lowest_empty_state_shares": {"Si": 0.03, "O": 0.43, "Hf": 0.08, "Lu": 0.02, "Tl": 0.44}, "threshold_shift_V": -2.324, "largest_force_left_eV_per_angstrom": 0.686, "dopants": {"Lu": {"effective_coordination_number": 4.43, "oxygen_bond_angstrom": 2.162, "share_of_its_oxygens_on_Si": 1.0, "share_of_its_oxygens_on_Hf": 0.44}, "Tl": {"effective_coordination_number": 5.56, "oxygen_bond_angstrom": 2.841, "share_of_its_oxygens_on_Si": 0.68, "share_of_its_oxygens_on_Hf": 0.44}}, "Si_O_Si_bridges": 41, "oxygens_on_one_Si": 15, "O_O_bonds": 0}, "structure_from_the_learned_potentials": {"cell_angstrom": [10.5, 10.5, 29.0], "elements": "Si Si O O O Si O Si Si O O Si O O Si O O O O O O Si O O Si Si Si Si O O O Si O O O O Si O Si O O O O O Si O O O Si O O Si O Si O O Si O O O Si O Si O O O O O Si O Si O Hf O Hf O O O O O O O O O Hf Hf Hf Hf O O O O O O O Hf Hf Hf O O O O O Hf Hf O O O O Hf O Hf O O O Hf O Hf Hf O Hf O O Hf O O O O Hf Hf Hf O Hf O O O O O Hf O Hf O O O O Lu Tl Tl Tl O Lu Tl O O O O Tl Tl", "tags": "11010011101110000100101101000010011000100000001101111100010111110011101111111111112121212122211211222122222122221212212212121221212111212111122211111111111111", "positions_angstrom": [[8.818, 6.277, 11.97], [5.66, 7.484, 9.4], [6.332, 1.3, 5.102], [7.723, 5.004, 15.366], [5.314, 8.679, 8.309], [4.929, 1.329, 5.955], [4.811, 2.051, 11.469], [8.177, 3.745, 10.459], [2.88, 7.557, 14.048], [9.841, 3.925, 6.829], [6.705, 3.773, 11.119], [8.396, 1.144, 11.913], [1.826, 0.506, 14.326], [1.359, 10.039, 5.348], [8.41, 9.022, 7.296], [3.289, 8.158, 5.528], [5.456, 6.79, 6.325], [9.975, 6.235, 13.102], [3.045, 9.826, 7.541], [9.927, 9.384, 6.867], [4.409, 6.574, 9.916], [8.284, 3.799, 7.29], [2.842, 2.317, 9.765], [7.074, 1.676, 12.686], [10.483, 0.13, 5.993], [0.421, 5.592, 14.272], [7.74, 1.018, 5.876], [6.879, 6.454, 7.019], [4.402, 2.863, 6.035], [0.426, 1.409, 6.863], [1.875, 6.251, 13.968], [3.821, 6.833, 6.308], [3.861, 0.31, 5.265], [9.068, 4.959, 11.037], [9.01, 7.669, 11.043], [8.003, 7.577, 6.691], [0.567, 2.962, 7.255], [3.082, 6.84, 7.786], [1.652, 3.439, 10.033], [7.867, 2.301, 6.862], [8.279, 9.181, 8.888], [9.19, 0.723, 5.122], [6.716, 6.516, 8.638], [3.444, 5.372, 5.681], [4.472, 10.071, 8.314], [1.948, 3.514, 6.68], [5.709, 5.006, 17.204], [4.158, 0.043, 9.834], [2.856, 9.693, 5.911], [7.361, 6.328, 12.58], [8.772, 2.243, 10.752], [3.361, 5.739, 8.972], [6.453, 8.237, 10.588], [7.11, 5.749, 16.733], [8.104, 3.951, 8.882], [0.556, 2.949, 8.873], [3.469, 4.04, 6.631], [5.497, 3.708, 13.484], [7.447, 10.14, 6.658], [10.419, 5.8, 15.785], [5.984, 2.841, 12.251], [2.551, 8.76, 12.922], [2.906, 10.322, 13.298], [1.106, 3.187, 11.489], [3.98, 4.497, 8.136], [5.157, 0.792, 7.489], [2.154, 5.004, 9.781], [8.1, 10.191, 11.22], [3.628, 1.291, 10.746], [7.414, 4.981, 6.594], [7.989, 8.78, 10.452], [4.36, 7.001, 13.809], [7.901, 3.951, 19.52], [7.611, 7.054, 17.784], [7.009, 0.803, 19.831], [2.596, 8.381, 15.414], [9.978, 0.458, 18.843], [4.389, 0.103, 13.776], [6.495, 5.443, 19.756], [1.131, 8.715, 17.875], [2.356, 8.351, 20.259], [2.816, 0.684, 17.39], [2.382, 9.714, 23.89], [4.656, 8.562, 17.819], [2.38, 3.03, 22.364], [6.475, 8.658, 17.105], [5.88, 8.279, 22.37], [7.828, 7.088, 19.823], [4.131, 6.876, 21.884], [5.173, 0.34, 19.575], [9.382, 9.71, 23.895], [7.63, 9.398, 22.077], [2.38, 1.654, 23.837], [9.032, 5.542, 20.006], [3.666, 5.964, 19.059], [4.133, 0.365, 23.462], [3.531, 1.348, 19.173], [0.54, 2.117, 19.467], [2.381, 6.904, 23.84], [0.631, 9.398, 22.074], [0.634, 6.877, 21.883], [6.415, 7.055, 15.776], [0.63, 4.148, 22.072], [5.881, 3.031, 22.364], [7.632, 0.364, 23.463], [2.378, 4.463, 23.891], [7.629, 6.878, 21.884], [9.417, 2.884, 20.317], [4.13, 1.627, 21.88], [7.631, 5.614, 23.463], [0.633, 1.626, 21.879], [9.381, 3.03, 22.364], [6.086, 2.95, 20.174], [5.882, 4.459, 23.894], [5.995, 8.086, 20.264], [4.13, 5.614, 23.465], [7.632, 1.626, 21.88], [4.919, 4.482, 18.947], [0.632, 5.614, 23.462], [9.381, 6.901, 23.837], [0.616, 9.356, 19.6], [4.131, 4.148, 22.076], [0.23, 3.158, 17.722], [9.381, 8.28, 22.368], [2.342, 2.923, 20.086], [4.134, 9.4, 22.073], [9.381, 1.65, 23.833], [7.699, 1.98, 18.424], [2.382, 8.28, 22.367], [4.134, 7.786, 19.553], [0.632, 0.365, 23.46], [8.191, 4.643, 17.652], [1.729, 9.883, 16.389], [9.672, 0.94, 12.84], [5.88, 9.708, 23.898], [9.419, 8.337, 20.236], [9.382, 4.461, 23.892], [8.766, 2.178, 15.822], [8.703, 0.619, 17.061], [10.287, 10.319, 16.123], [9.462, 3.961, 16.228], [5.882, 1.648, 23.832], [7.632, 4.148, 22.074], [5.878, 6.899, 23.839], [7.522, 9.802, 18.525], [0.793, 2.129, 13.251], [0.912, 5.753, 19.522], [2.501, 4.054, 16.569], [6.11, 9.071, 13.445], [2.57, 0.706, 11.872], [6.049, 5.724, 14.016], [0.458, 0.203, 9.738], [7.292, 10.078, 15.957], [0.328, 3.914, 14.298], [1.812, 0.463, 19.821], [4.16, 2.885, 18.067], [5.485, 1.85, 15.555], [9.385, 8.997, 14.252]]}, "structure_after_r2SCAN": {"cell_angstrom": [10.5, 10.5, 29.0], "elements": "Si Si O O O Si O Si Si O O Si O O Si O O O O O O Si O O Si Si Si Si O O O Si O O O O Si O Si O O O O O Si O O O Si O O Si O Si O O Si O O O Si O Si O O O O O Si O Si O Hf O Hf O O O O O O O O O Hf Hf Hf Hf O O O O O O O Hf Hf Hf O O O O O Hf Hf O O O O Hf O Hf O O O Hf O Hf Hf O Hf O O Hf O O O O Hf Hf Hf O Hf O O O O O Hf O Hf O O O O Lu Tl Tl Tl O Lu Tl O O O O Tl Tl", "tags": "11010011101110000100101101000010011000100000001101111100010111110011101111111111112121212122211211222122222122221212212212121221212111212111122211111111111111", "positions_angstrom": [[8.923, 6.357, 11.929], [5.656, 7.481, 9.403], [6.332, 1.3, 5.102], [8.138, 5.234, 15.267], [5.314, 8.679, 8.309], [4.929, 1.329, 5.955], [4.852, 2.219, 11.44], [8.212, 3.806, 10.466], [3.122, 7.72, 13.876], [9.841, 3.925, 6.829], [6.762, 3.892, 11.164], [8.384, 1.175, 11.882], [1.955, 0.595, 14.251], [1.359, 10.039, 5.348], [8.41, 9.022, 7.296], [3.289, 8.158, 5.528], [5.456, 6.79, 6.325], [10.138, 6.403, 12.999], [3.045, 9.826, 7.541], [9.927, 9.384, 6.867], [4.403, 6.569, 9.912], [8.284, 3.799, 7.29], [2.867, 2.387, 9.731], [7.105, 1.757, 12.684], [10.483, 0.13, 5.993], [0.65, 5.834, 14.136], [7.74, 1.018, 5.876], [6.879, 6.454, 7.019], [4.402, 2.863, 6.035], [0.426, 1.409, 6.863], [2.08, 6.475, 13.728], [3.821, 6.833, 6.308], [3.861, 0.31, 5.265], [9.143, 5.014, 11.01], [9.044, 7.743, 10.997], [8.003, 7.577, 6.691], [0.567, 2.962, 7.255], [3.082, 6.84, 7.786], [1.622, 3.43, 10.068], [7.867, 2.301, 6.862], [8.279, 9.181, 8.888], [9.19, 0.723, 5.122], [6.716, 6.516, 8.638], [3.444, 5.372, 5.681], [4.472, 10.071, 8.314], [1.948, 3.514, 6.68], [6.13, 5.313, 17.032], [4.251, 0.125, 9.821], [2.856, 9.693, 5.911], [7.48, 6.371, 12.58], [8.771, 2.289, 10.748], [3.346, 5.73, 8.978], [6.45, 8.23, 10.592], [7.588, 6.038, 16.641], [8.104, 3.951, 8.882], [0.556, 2.949, 8.873], [3.469, 4.04, 6.631], [5.61, 3.792, 13.554], [7.447, 10.14, 6.658], [10.789, 6.081, 15.699], [6.031, 2.946, 12.274], [2.805, 8.912, 12.79], [3.06, 10.487, 13.205], [1.073, 3.089, 11.515], [3.98, 4.497, 8.136], [5.157, 0.792, 7.489], [2.132, 5.005, 9.795], [8.005, 10.255, 11.171], [3.718, 1.403, 10.695], [7.414, 4.981, 6.594], [7.968, 8.817, 10.44], [4.601, 7.126, 13.794], [8.383, 4.237, 19.42], [8.071, 7.342, 17.712], [7.421, 1.136, 19.745], [2.834, 8.482, 15.293], [10.41, 0.657, 18.768], [4.525, 0.29, 13.72], [6.964, 5.709, 19.601], [1.653, 8.853, 17.822], [2.806, 8.617, 20.218], [3.218, 0.857, 17.314], [2.819, 9.984, 23.846], [5.08, 8.752, 17.764], [2.816, 3.3, 22.32], [6.914, 8.938, 17.07], [6.316, 8.549, 22.326], [8.279, 7.356, 19.774], [4.567, 7.145, 21.84], [5.595, 0.612, 19.482], [9.818, 9.98, 23.851], [8.066, 9.667, 22.033], [2.816, 1.924, 23.793], [9.498, 5.807, 19.924], [4.149, 6.232, 19.05], [4.569, 0.634, 23.418], [3.928, 1.597, 19.084], [0.93, 2.324, 19.466], [2.817, 7.174, 23.796], [1.067, 9.667, 22.03], [1.07, 7.146, 21.839], [6.877, 7.355, 15.688], [1.067, 4.417, 22.028], [6.317, 3.301, 22.32], [8.068, 0.633, 23.419], [2.815, 4.732, 23.847], [8.065, 7.147, 21.84], [9.805, 3.104, 20.286], [4.566, 1.896, 21.836], [8.067, 5.884, 23.419], [1.069, 1.895, 21.835], [9.817, 3.3, 22.32], [6.565, 3.216, 20.073], [6.318, 4.728, 23.85], [6.463, 8.376, 20.214], [4.567, 5.884, 23.421], [8.068, 1.896, 21.836], [5.383, 4.748, 18.795], [1.068, 5.883, 23.418], [9.818, 7.171, 23.793], [1.076, 9.556, 19.536], [4.567, 4.418, 22.032], [0.457, 3.372, 17.748], [9.817, 8.55, 22.324], [2.735, 3.143, 20.038], [4.57, 9.67, 22.029], [9.817, 1.92, 23.789], [8.161, 2.249, 18.277], [2.818, 8.55, 22.323], [4.598, 8.042, 19.562], [1.068, 0.634, 23.416], [8.618, 4.928, 17.544], [2.103, 10.067, 16.33], [9.685, 0.896, 12.758], [6.316, 9.978, 23.854], [9.859, 8.606, 20.184], [9.818, 4.73, 23.848], [9.482, 2.321, 15.555], [9.159, 0.886, 17.004], [10.663, 10.411, 16.159], [9.928, 4.165, 16.15], [6.318, 1.918, 23.788], [8.068, 4.418, 22.03], [6.314, 7.169, 23.795], [7.938, 10.087, 18.473], [0.654, 2.198, 13.483], [1.414, 5.888, 19.647], [2.876, 5.907, 16.654], [6.271, 9.236, 13.454], [2.681, 0.779, 11.789], [6.276, 5.798, 14.12], [0.507, 0.334, 10.052], [7.75, 10.34, 15.897], [0.588, 4.184, 14.216], [2.224, 0.684, 19.755], [4.618, 3.118, 18.022], [5.556, 2.005, 15.684], [9.54, 9.039, 14.374]]}, "run_times": ["melt and quench of 2 cells with the learned potential PET-MAD, 64 runs (158 atoms): 1,978 to 5,809 s each on 4 vCPUs (AMD EPYC, Intel Xeon).", "r²SCAN relaxation, 126 runs (158 atoms): 113 to 1,008 s each on 16 vCPUs (AMD EPYC, Intel Xeon).", "HSE06 single point, 3 runs (158 atoms): 393 to 486 s each on 16 vCPUs (AMD EPYC)."]}